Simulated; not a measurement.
{"formula": "Fe3Ni3Si2", "space_group": "Pmmm", "property": "magnetocrystalline anisotropy and orbital moments", "method": {"name": "r²SCAN with spin–orbit coupling, in the projected form, by second variation, summed by tetrahedra", "program": "dft", "known_error": "On 20 ferromagnetic metals in our tests, given their measured structures and orders, it had the measured easy direction for 16 and the anisotropy constant within a factor of two for 10, but another order can reverse its sign. r²SCAN has no unique form for spins that can tilt. On 60 random magnets with small cells, in the DFT code but with smearing, older PAW data and coarser k-meshes, the spin–orbit part in its multicollinear form, which we trust less, differed from the projected form's by a median of 21%, and had the other sign for 6. In the projected form, second variation came within 10% of self-consistent runs for 56 of the 58 of those that had both."}, "notes": ["In the calculated order, spins are parallel out to 3.49 Å, and opposed in all of the Fe2–Fe2 pairs at 3.53 Å and in none of the Fe1–Fe1 pairs at 3.65 Å. An element's sites are numbered as they come in the structure. The real crystal's pattern can be another.", "The anisotropy is for 0 K, and includes the dipolar energy. We haven't tested the orbital moments against measurements.", "The remaining notes are on the crystal's structure and ground state.", "r²SCAN puts the magnetic metals Cr, Fe and Co too low in energy beside many of their compounds, so one that has been made can seem unstable, most of all where that element is among its competing phases.", "r²SCAN can give a metal moments that are too large, or that the real one lacks, and can choose the wrong order."], "caution": "The crystal's structure or ground state is in some doubt; see the notes after the results.", "structure": {"cell": {"a": 3.436, "b": 3.648, "c": 7.02}, "sites": [["Fe", "1a", 0, 0, 0], ["Fe", "2s", 0.5, 0, 0.2488], ["Ni", "1c", 0, 0, 0.5], ["Ni", "1f", 0.5, 0.5, 0], ["Ni", "1h", 0.5, 0.5, 0.5], ["Si", "2r", 0, 0.5, 0.2568]], "relaxed_in": "r²SCAN", "starting_structure": "a calculated one from the Materials Project"}, "values": {"anisotropy_constant_MJ_per_m3": 0.0041, "anisotropy_energy_meV_per_magnetic_atom": 0.0007, "hard_axis": "c", "direction_is_clear_of_the_k_point_error": false, "orbital_moments_μB": {"spins along b": {"Fe1": 0.041, "Fe2": 0.041, "Ni2": 0.011}, "spins along a": {"Fe1": 0.051, "Fe2": 0.038, "Ni2": 0.024}}}, "ground_state": {"method": "r²SCAN", "program": "dft", "energy_above_hull_meV_per_atom": 73, "magnetic_order": "antiferromagnetic"}, "notes_on_the_results": {"notes": ["Spin–orbit coupling is added to the collinear state by second variation. In r²SCAN the spin moments within atomic spheres are Fe1 ±2.59, Fe2 ±2.58, Ni2 ±0.27, Si ±0.09 μB.", "The easiest direction comes out as b. Spins along a cost 0.0007 meV per magnetic atom more, and along c, the hardest, 0.0530. The barrier between the first two is K = 0.0041 MJ/m³, to within about 0.0187 from the k-points and how they are summed. K is too near its error, so which direction is easier isn't settled.", "In meV per magnetic atom, the energy along a less that along b is made of +0.0313 from spin–orbit coupling in second variation with smearing, +0.0068 from removing the smearing and −0.0374 from the dipolar fields between the atoms (without a sample's shape). Half the change in each element's spin–orbit energy is Fe +0.0272, Ni +0.0066, Si −0.0012. That splits what two elements cause together equally between them, and would add up to the first part if second order were exact.", "Orbital moments are means over a site's atoms, projected on orthogonalised (Löwdin) atomic orbitals, in second variation, and positive where parallel to the atom's spin.", "The dipolar part is summed over the spin density of the run without spin–orbit coupling. It leaves out each atom's field on itself, taking an atom to be all the points that lie nearest to it. With touching spheres as the atoms, it would be −0.0364 meV per magnetic atom, in place of −0.0374.", "In its projected form, r²SCAN sees the spin density only along the direction that is being tested, so a tilt of the spins away from that direction has no exchange field.", "The finest k-mesh has 2,640 points. The directions' energies are summed on it by tetrahedra, which have no smearing but converge more slowly with the k-mesh. The density, the spin and orbital moments and the elements' shares have a Gaussian smearing of 0.1 eV. The PAW data and the cutoff, of 561 eV, are the defaults of the DFT code.", "The remaining notes are on the crystal's structure and ground state.", "Another structure of this formula, one built by analogy with a form of Fe₃Co₃Si₂, in space group R3m, lies 21 meV per atom below the crystal."]}, "run_times": {"this_property": ["r²SCAN single point (16 atoms, 330 k-points, spin-polarised): 26 s on 8 vCPUs (AMD EPYC).", "NumPy and SciPy, dipolar sum over the spin density: 4 s on 8 vCPUs (AMD EPYC).", "r²SCAN single point with force-theorem magnetic anisotropy, continued from the converged state (16 atoms, 330 k-points, 2,640-point k-mesh for the non-self-consistent bands, spin-polarised): 6.9 min on 8 vCPUs (AMD EPYC).", "Together these used 59 vCPU-minutes."]}}